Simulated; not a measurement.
{"formula": "Sr6Sc2Al4O15", "space_group": "C2", "property": "point defect", "of": {"defect": "Sc on Al's site", "site": ["Al", "4c", 0.1923, 0.0352, 0.7552]}, "method": {"name": "HSE06 supercell at one k-point, with the atoms held where r²SCAN left them after a search in PBEsol, and corrected for its size", "program": "VASP 6.6.1, with our DFT code for the band gap and the permittivities, and pydefect 0.10.1 for the correction"}, "notes": ["VASP then ran HSE06 on five of the defect's structures and on the perfect cell, with the atoms held. Those are the states that were stable in r²SCAN or might become so, with any other spin that lay lowest in PBEsol but that neither of the two could hold, and the hybrid hasn't tested any other charge. The valence-band top is the perfect cell's highest level, moved by r²SCAN's step from its k-point to the true top, and the gap of 5.8 eV is HSE06's by our DFT code.", "An electron that might trap itself beside it wasn't sought.", "The remaining notes are on the crystal's structure and ground state.", "The gap in r²SCAN is typically 20 to 30% too narrow, by our tests."], "caution": "Some of these results are doubtful; see the notes after them.", "values": {"stable_charges": null, "transition_levels": null}, "structure": {"cell": {"a": 17.215, "b": 5.626, "c": 7.559, "beta": 91.33}, "sites": [["Sr", "2a", 0, 0, 0], ["Sr", "2b", 0, 0.9401, 0.5], ["Sr", "4c", 0.1621, 0.5464, 0.9722], ["Sr", "4c", 0.1736, 0.5268, 0.4983], ["Sc", "4c", 0.1583, 0.0263, 0.2489], ["Al", "4c", 0.0153, 0.5007, 0.2283], ["Al", "4c", 0.1923, 0.0352, 0.7552], ["O", "2a", 0, 0.4846, 0], ["O", "4c", 0.0549, 0.2225, 0.2779], ["O", "4c", 0.0707, 0.6064, 0.6894], ["O", "4c", 0.0874, 0.7222, 0.2537], ["O", "4c", 0.1401, 0.03, 0.9535], ["O", "4c", 0.1616, 0.0296, 0.5303], ["O", "4c", 0.2383, 0.3012, 0.2278], ["O", "4c", 0.2472, 0.3006, 0.7664]], "relaxed_in": "r²SCAN", "starting_structure": "a guess, made by putting other elements into another crystal's structure, and relaxing or resizing it with learned potentials"}, "ground_state": {"method": "r²SCAN", "program": "our DFT code", "energy_above_hull_meV_per_atom": 0, "magnetic_order": "none"}, "notes_on_the_results": {"notes": ["Charges from +2 to −2 were calculated, in a supercell of 108 atoms whose images lie 11.7 Å apart. There, at one mean-value k-point, away from Γ, VASP relaxed 20 defect structures with PBEsol, and then, with r²SCAN, the best at each charge that the defect held. A relaxation stops, often at its first step in the second functional, once it is predicted to gain under 4 meV more in the first or 8 meV in the second, and that gain is counted. One that runs out of steps may have up to 50 meV left. The size correction (after Kumagai and Oba) uses a static permittivity of 13.2 to 18.2 by axis. Of two sites it is on the one that is lowest at a charge of 0, by 0.08 eV in PBEsol. Its other charges were started only there, and on another site its levels may differ.", "Its levels in HSE06 aren't settled, since the study in r²SCAN, with self-interaction taken out, traps a hole on it, and the hybrid binds it less than that study does, and by under 0.6 eV if at all, on a structure from that study.", "Counting from the valence-band top, the study from r²SCAN's energies, in the same gap, has (+2/+1) unsettled at 0.31 eV; (+1/0) at 0.86 eV; (0/−2) at 5.20 eV. That study's energy at a charge of +1 isn't plain r²SCAN's, whose self-interaction tends to spread a carrier. The trapped hole's energy is taken from its orbital, as calculated in the same structure without that carrier. Not all of that study's levels are settled.", "These further numbers aren't settled. By HSE06's own states, at +2, +1, 0, −1 and −2, the metastable (+1/0) lies 0.45 eV above the valence-band top, (+2/0) lies 0.67 eV above the valence-band top and (0/−2) lies 0.56 eV below the conduction-band bottom."], "on_the_method": {"known_error": "This sort of defect wasn't checked systematically, but donors' levels deeper than 0.1 eV were 0.3 eV from measured ones on average, and anion vacancies' 0.5 eV."}}, "run_times": {"this_property": ["Our DFT code, r²SCAN single point (27 atoms, 24 k-points): 25 s on 4 vCPUs (Intel Xeon).", "Our DFT code, HSE06 single point with band energies (27 atoms, 15 k-points, bands at 2 k-points): 97 s on 16 vCPUs (Intel Xeon).", "Our DFT code, r²SCAN single point with band energies (27 atoms, 50 k-points, bands at 4 k-points): 13 s on 16 vCPUs (Intel Xeon).", "Our DFT code, r²SCAN DFPT Γ-point phonons, permittivity and Born charges with their ground state (27 atoms, 24 k-points, further k-points of its own for the field's response): 82 s on 16 vCPUs (Intel Xeon).", "pydefect, finite-size charge corrections, 28 runs: 2 to 7 s each on 4 vCPUs, summing to 79 s.", "Its runs, timed or not, include those on the perfect crystal, and the semilocal search for the defect's structures."]}}